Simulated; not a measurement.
{"formula": "K4SnO4", "space_group": "P-1", "property": "point defect", "of": {"defect": "interstitial K"}, "method": {"name": "r²SCAN supercell at one k-point, searched from several starting structures in PBEsol, corrected for its size, and set against HSE06's band edges", "program": "VASP 6.6.1, with our DFT code for the band edges and the permittivity, and pydefect 0.10.1 for the correction"}, "notes": ["Charges from +1 to −1 were calculated, in a supercell of 54 atoms whose images lie 10.7 Å apart. There, at one mean-value k-point, away from Γ, VASP relaxed six defect structures with PBEsol, and then, with r²SCAN, the best at each charge that the defect held. A relaxation stops, often at its first step in the second functional, once it is predicted to gain under 4 meV more in the first or 8 meV in the second, and that gain is counted. One that runs out of steps may have up to 50 meV left. The size correction (after Kumagai and Oba) uses a static permittivity of 6.7 to 8.1 by axis.", "Only its likeliest places were calculated, so a lower one may have been missed. Only the nearest neighbours are listed, so longer bonds may be left out. HSE06 often makes so wide a gap too narrow, by a few tenths of an eV or, in the widest, by over 2 eV, so levels may lie further from one edge or both than is given, and one just inside the true gap may be missed. The edges' error also passes into the formation energies of charged states, and of those with a shallow or localised carrier.", "The remaining notes are on the crystal's structure and ground state.", "The gap in r²SCAN is typically 20 to 30% too narrow, by our tests."], "structure": {"cell": {"a": 6.502, "b": 6.516, "c": 9.736, "alpha": 71.77, "beta": 79.76, "gamma": 67.15}, "sites": [["K", "2i", 0.2224, 0.4604, 0.1157], ["K", "2i", 0.2417, 0.2622, 0.5258], ["K", "2i", 0.2573, 0.9129, 0.3314], ["K", "2i", 0.2746, 0.0112, 0.9409], ["Sn", "2i", 0.2785, 0.6549, 0.7467], ["O", "2i", 0.0327, 0.7964, 0.8787], ["O", "2i", 0.1324, 0.66, 0.585], ["O", "2i", 0.4641, 0.3419, 0.8544], ["O", "2i", 0.4679, 0.8468, 0.6921]], "relaxed_in": "r²SCAN", "starting_structure": "a measured one from the Crystallography Open Database"}, "values": {"host_band_gap_eV": 4.01, "stable_charges": [1, 0], "transition_levels": [{"charges": "+1/0", "above_valence_band_eV": 3.89, "below_conduction_band_eV": 0.12, "kind": "shallow donor"}], "formation_energy_with_fermi_level_at_valence_band_top_eV": {"+1": -2.47, "0": 1.42}, "formation_energy_with_fermi_level_in_mid_gap_eV": -0.47, "growth_for_these_energies": {"favours_the_defect": "most", "chemical_potentials_from_elements_at_0_K_eV": {"K": -0.13}, "in_equilibrium_with": ["solid K₂O from the Materials Project", "solid K₄SnO₃ from the Materials Project"]}, "opposite_growth": {"chemical_potentials_from_elements_at_0_K_eV": {"K": -1.65}, "in_equilibrium_with": ["O₂ gas at 1000 K and 1 bar", "solid K₂SnO₃ from the Materials Project"], "adds_to_formation_energy_eV": 1.51}}, "ground_state": {"method": "r²SCAN", "program": "our DFT code", "energy_above_hull_meV_per_atom": 0, "magnetic_order": "none"}, "notes_on_the_results": {"notes": ["Aligned by the mean electrostatic potential, HSE06's valence-band top lies 0.77 eV below r²SCAN's, and its conduction-band bottom 0.29 eV above r²SCAN's, whose gap is 2.96 eV with the supercell's settings. These values leave out spin–orbit coupling, which hardly changes the ground state's gap. Unless it is said below, a deep level stays put while those edges move, so its depth changes by that edge's shift.", "The level (+1/0) is shallow: no deeper state of its electron was found by a search that began in PBEsol, and a hydrogen-like model with a calculated band mass of 0.47 free-electron masses binds it by roughly 0.12 eV.", "At a charge of +1, it has 4 O at 2.66 to 2.87 Å and 4 K at 2.88 to 3.19 Å, and 2 K atoms have moved 0.6 to 0.8 Å away from it.", "From its element at 0 K, whatever else that would form, it costs 0.13 eV less.", "O₂ is taken as no richer than at 1000 K and 1 bar, and all else is at 0 K. With the Fermi level less than 2.47 eV above the valence-band top its energy is below zero, so it would form until it had pushed the Fermi level back."], "on_the_method": {"known_error": "This sort of defect wasn't checked systematically, but donors' levels deeper than 0.1 eV were 0.4 eV from measured ones on average, and anion vacancies' 0.6 eV; formation energies were 0.5 eV off for Schottky and Frenkel pairs, nearly all in halides, and a like calculation of neutral oxygen vacancies was 0.8 eV off."}}, "run_times": {"this_property": ["Our DFT code, r²SCAN single point (18 atoms, 32 k-points): 11 s on 4 vCPUs (AMD EPYC 9R14).", "Our DFT code, HSE06 single point with band energies (18 atoms, 32 k-points, bands at 1 k-point): 6.8 min on 16 vCPUs (AMD EPYC).", "Our DFT code, r²SCAN single point with band energies (18 atoms, 60 k-points, bands at 4 k-points): 9 s on 16 vCPUs (AMD EPYC).", "Our DFT code, r²SCAN DFPT Γ-point phonons, permittivity and Born charges with their ground state (18 atoms, 32 k-points, further k-points of its own for the field's response): 52 s on 16 vCPUs (AMD EPYC).", "pydefect, finite-size charge corrections, 6 runs: 2 to 3 s each on 4 vCPUs (Intel Xeon), summing to 13 s.", "Its runs, timed or not, include those on the perfect crystal, and any on an element, but not those behind its hull of competing phases."]}}